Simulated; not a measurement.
{"series": "Knocking atoms off Si(110), with one H on each top Si atom, then modified (H replaced by F: 9 in the cell, or 7.2 per nm²), along the normal", "what_changes": "the kicked atoms", "about": "These values are gathered from the members' own records, and the series may have further members that aren't given here. A pair of members is compared in the methods that have both. The methods disagree on it if two put it in opposite orders, each by more than any stated margin, and it's otherwise too close to tell if one is within that margin. Signs are counted likewise. A percentage is null where the mean size is within the margin. Agreement between methods doesn't show that they're right.", "quantities": [{"quantity": "the least kick that takes it off, in eV", "methods_and_checks": ["Molecular dynamics in r²SCAN in VASP, on few k-points, with each threshold found to within 3%. Where surfaces are compared, each has one site, chosen for its few bonds to the host, and beside a foreign atom if any is. It needn't be the easiest site. A group's atoms all get the same velocity, and the threshold for a recoil of just one of them could be quite different. A sample was searched again in other functionals. Three thresholds in r²SCAN were checked against electron-beam damage. A threshold's largest part is the energy to free an atom, which was checked by 24 elements' cohesive energies, without zero-point or spin–orbit terms. In r²SCAN those are a mean of 0.36 eV (6%) off, and the differences between elements 0.51 eV (25%), of which 94% have the right sign. The three thresholds meet the marks that were set beforehand, but those differences miss theirs, of 20%, so a comparison between elemental solids is rough."], "members": [{"member": "F from atom 73, with 1 bond to Si", "r²SCAN": 7.1}, {"member": "SiF from atom 60, with 3 bonds to Si", "note": "After a weaker kick it comes back while moving fast sideways, and might then bounce off.", "r²SCAN": 8.64}]}, {"quantity": "the frozen removal energy, in eV", "methods_and_checks": ["In VASP, on few k-points. The energy to take the kicked atoms far away with every atom frozen, theirs and the slab's, as single points on the r²SCAN structure. The slab and the free atoms are each neutral, and each the lowest that a few starting spins led to. The other methods start from r²SCAN's electronic states, and only rVV10 has long-range dispersion. Nothing relaxes, so it's more than a desorption energy. It can't be measured."], "members": [{"member": "F from atom 73, with 1 bond to Si", "r²SCAN": 5.66, "r²SCAN+rVV10": 5.71, "PBEsol": 6.02, "RPBE": 5.41, "HSE06": 5.54}, {"member": "SiF from atom 60, with 3 bonds to Si", "r²SCAN": 6.47, "r²SCAN+rVV10": 6.67, "PBEsol": 6.39, "RPBE": 5.64, "HSE06": 6.48}], "agreement": {"margin": 0.1, "all methods": {"on_each_member's_sign": {"agree": 2, "disagree": 0}, "on_each_pair's_order": {"agree": 1, "disagree": 0}}, "r²SCAN+rVV10 against r²SCAN": {"on_each_member's_sign": {"agree": 2, "disagree": 0}, "on_each_pair's_order": {"agree": 1, "disagree": 0}, "mean_difference": 0.125, "mean_absolute_difference_as_percent_of_the_mean_size": 2.1, "mean_absolute_difference_in_changes_between_members_as_percent_of_their_mean_size": 18.5}, "PBEsol against r²SCAN": {"on_each_member's_sign": {"agree": 2, "disagree": 0}, "on_each_pair's_order": {"agree": 1, "disagree": 0}, "mean_difference": 0.14, "mean_absolute_difference_as_percent_of_the_mean_size": 3.6, "mean_absolute_difference_in_changes_between_members_as_percent_of_their_mean_size": 54.3}, "RPBE against r²SCAN": {"on_each_member's_sign": {"agree": 2, "disagree": 0}, "on_each_pair's_order": {"agree": 1, "disagree": 0}, "mean_difference": -0.54, "mean_absolute_difference_as_percent_of_the_mean_size": 8.9, "mean_absolute_difference_in_changes_between_members_as_percent_of_their_mean_size": 71.6}, "HSE06 against r²SCAN": {"on_each_member's_sign": {"agree": 2, "disagree": 0}, "on_each_pair's_order": {"agree": 1, "disagree": 0}, "mean_difference": -0.055, "mean_absolute_difference_as_percent_of_the_mean_size": 1.1, "mean_absolute_difference_in_changes_between_members_as_percent_of_their_mean_size": 16.0}}}]}